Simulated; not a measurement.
{"formula": "SrHfO3", "space_group": "I4/mcm", "property": "elastic stiffness", "method": {"name": "r²SCAN, from the stresses under small strains with the atoms relaxed, at 0 K", "program": "dft", "known_error": "In our tests of r²SCAN on semiconductors and insulators without moments, the bulk modulus was typically 6% from the measured one (167 crystals), and the shear modulus 4%, mostly too high (57)."}, "notes": ["The values leave out spin–orbit coupling.", "The remaining notes are on the crystal's structure and ground state.", "A real form can lie above another if it is made at high pressure or temperature. DFT can also misrank two forms, as r²SCAN puts rutile above anatase, and hcp Co above bcc.", "The gap in r²SCAN is typically 20 to 30% too narrow, by our tests.", "With spin–orbit coupling a gap in r²SCAN is usually too narrow, so it needn't be nearer the real one than the gap without."], "caution": "Some of these results are doubtful; see the notes after them.", "structure": {"cell": {"a": 5.743, "c": 8.294}, "sites": [["Sr", "4b", 0, 0.5, 0.25], ["Hf", "4c", 0, 0, 0], ["O", "4a", 0, 0, 0.25], ["O", "8h", 0.1959, 0.6959, 0]], "relaxed_in": "r²SCAN", "starting_structure": "a calculated one from the Materials Project"}, "values": {"bulk_modulus_GPa": null, "shear_modulus_GPa": null, "young_modulus_GPa": null, "poisson_ratio": null, "elastically_stable": null, "elastic_constants_GPa": null, "density_g_per_cm3": 7.63}, "measured": ["Measured on SrHfO3 (orthorhombic perovskite, Pnma): density 7.6 g/cm³.", "Measured on SrHfO3 (perovskite): density 7.74 g/cm³ (from unit-cell volume)."], "ground_state": {"method": "r²SCAN", "program": "dft", "energy_above_hull_meV_per_atom": 7, "magnetic_order": "none"}, "notes_on_the_results": {"notes": ["A strain of about 1% moves atoms by up to 0.19 Å, too far for the stresses to be taken as linear in it, so there are no reliable elastic constants. The crystal is very soft along that motion, or unstable. Atoms of the site O1, counting that element's sites in the structure's order, move furthest, one of them roughly along b, under the strain ε₂ = −1%, ε₅ = +1.5% (x along a and y in the plane of a and b).", "A linear fit to the stresses all the same gives, in GPa, C₁₁ = 308, C₁₂ = 103, C₁₃ = 78.9, C₃₃ = 385, C₄₄ = 85.1, C₆₆ = 121 (atoms relaxed under strains of about 1%, x along a and y in the plane of a and b). Hill's mean of those gives a bulk modulus of 169 GPa and a shear modulus of 105 GPa. These numbers may be far off, and don't count as results.", "The remaining notes are on the crystal's structure and ground state.", "The crystal lies 7 meV per atom above another structure of this formula, one from the Materials Project in space group Pnma."]}, "run_times": {"this_property": ["r²SCAN relaxation in a fixed cell for the elastic constants, 2 runs (10 atoms, 5×5×5 k-mesh): 13 s (4 steps) and 48 s (11 steps) on 16 vCPUs.", "r²SCAN relaxation in a fixed cell for the elastic constants, 2 runs (10 atoms, 5×5×5 k-mesh): 20 s (4 steps) and 25 s (5 steps) on 4 vCPUs (AMD EPYC).", "Together these used 19 vCPU-minutes."]}}